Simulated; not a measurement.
{"formula": "K3Ag3As2", "space_group": "R-3m", "property": "point defect", "of": {"defect": "C on As's site"}, "method": {"name": "HSE06 supercell at one k-point, with the atoms held where r²SCAN+rVV10 left them after a search in PBEsol, and corrected for its size", "program": "VASP 6.6.1, with our DFT code for the band gap and the permittivities, and pydefect 0.10.1 for the correction"}, "notes": ["Charges from +3 to −1 were calculated, in a supercell of 48 atoms whose images lie 11.5 Å apart. There, at one mean-value k-point, away from Γ, VASP relaxed 17 defect structures with PBEsol, and then, with r²SCAN+rVV10, the best at each charge that the defect held. A relaxation stops, often at its first step in the second functional, once it is predicted to gain under 4 meV more in the first or 8 meV in the second, and that gain is counted. One that runs out of steps may have up to 50 meV left. The size correction (after Kumagai and Oba) uses a static permittivity of 11.6 to 11.9 by axis.", "Only the nearest neighbours are listed, so longer bonds may be left out.", "The remaining notes are on the crystal's structure and ground state.", "The gap in r²SCAN+rVV10 is typically 20 to 30% too narrow, by our tests."], "caution": "Some of these results are doubtful; see the notes after them.", "values": {"host_band_gap_eV": 1.64, "stable_charges": [1, 0, -1], "transition_levels": [{"charges": "+1/0", "above_valence_band_eV": 0.17, "below_conduction_band_eV": 1.47}, {"charges": "0/-1", "above_valence_band_eV": 1.05, "below_conduction_band_eV": 0.59}]}, "structure": {"cell": {"a": 5.909, "c": 21.313}, "sites": [["K", "3a", 0, 0, 0], ["K", "6c", 0, 0, 0.4089], ["Ag", "9d", 0.5, 0, 0.5], ["As", "6c", 0, 0, 0.2557]], "relaxed_in": "r²SCAN+rVV10", "starting_structure": "a measured one from the Crystallography Open Database"}, "ground_state": {"method": "r²SCAN+rVV10", "program": "our DFT code", "energy_above_hull_meV_per_atom": 0, "magnetic_order": "none"}, "notes_on_the_results": {"notes": ["VASP then ran HSE06 on five of the defect's structures and on the perfect cell, with the atoms held. Those are the states that were stable in r²SCAN or might become so, and the hybrid hasn't tested any other charge. The valence-band top is the perfect cell's highest level, moved by r²SCAN's step from its k-point to the true top, and the gap of 1.6 eV is HSE06's by our DFT code.", "As the Fermi level rises through the gap, the defect's charge goes from +1 to 0, then −1. (+1/0) lies 0.17 eV above the valence-band top and 1.47 eV below the conduction-band bottom. (0/−1) lies 1.05 eV above the valence-band top and 0.59 eV below the conduction-band bottom.", "Counting from the valence-band top, the study from r²SCAN+rVV10's energies, in the same gap, has (+1/0) at 0.31 eV; (0/−1) at 1.04 eV.", "At a charge of −1, it has 3 Ag at 2.15 Å and 4 K at 3.23 to 3.30 Å, where As had 3 Ag at 2.55 Å and 4 K at 3.27 to 3.41 Å, and lies 0.4 Å off the site. At a charge of 0, with one unpaired electron and 49% of the atoms' spin on one C, it has 3 Ag at 2.10 Å and 4 K at 3.35 to 3.45 Å, where As had 3 Ag at 2.55 Å and 4 K at 3.27 to 3.41 Å, and lies 0.6 Å off the site. At a charge of +1, it has 3 Ag at 2.04 Å and 3 K at 3.45 Å, where As had 3 Ag at 2.55 Å and 4 K at 3.27 to 3.41 Å (of which 1 K is now 3.96 Å away), and lies 0.8 Å off the site.", "At a charge of +3, HSE06 leaves a force of 0.9 eV/Å, net of any in the perfect cell, on an atom of a localised state that misses being stable by 0.31 eV, so that state might gain up to some tenths of an eV by relaxing.", "In r²SCAN another spin lay about as low at a charge of +1. The hybrid wasn't run with that spin, so such a charge may be more stable than it seems here."], "on_the_method": {"known_error": "Only two deep acceptors' levels were checked, which were 0.06 and 0.13 eV deeper than measured."}}, "run_times": {"this_property": ["Our DFT code, r²SCAN single point, 2 runs (8 atoms): 6 s (50 k-points) and 6 s (196 k-points) on 4 vCPUs (AMD EPYC).", "Our DFT code, r²SCAN single point with band energies, 2 runs (8 atoms, 50 k-points): 4 s (bands at 12 k-points) and 7 s (bands at 48 k-points) on 4 vCPUs (AMD EPYC).", "Our DFT code, HSE06 single point with band energies (8 atoms, 108 k-points, bands at 2 k-points): 78 s on 16 vCPUs (AMD EPYC).", "Our DFT code, r²SCAN single point with band energies (8 atoms, 108 k-points, bands at 4 k-points): 8 s on 4 vCPUs (AMD EPYC).", "Our DFT code, r²SCAN DFPT Γ-point phonons, permittivity and Born charges with their ground state (8 atoms, 128 k-points, further k-points of its own for the field's response): 62 s on 16 vCPUs (AMD EPYC).", "pydefect, finite-size charge corrections, 26 runs: 2 to 3 s each on 4 vCPUs (Intel Xeon), summing to 58 s.", "Its runs, timed or not, include those on the perfect crystal, and the semilocal search for the defect's structures."]}}